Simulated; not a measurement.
{"formula": "Ba2YO3F", "space_group": "P4/nmm", "property": "band gap under pressure", "method": {"name": "r²SCAN, from cells of slightly less and more volume with the shape and atoms relaxed, at 0 K", "program": "dft", "known_error": "In our tests of r²SCAN on nine mostly stiff crystals without moments, the gap's dE/d ln V was on average 1.0 eV from the measured one and its dE/dP 7 meV per GPa, though a soft crystal's error per GPa can be many times that."}, "notes": ["The remaining notes are on the crystal's structure and ground state.", "The gap in r²SCAN is typically 20 to 30% too narrow, by our tests."], "caution": "Some of these results are doubtful; see the notes after them.", "values": {"gap_slope_with_pressure_meV_per_GPa": -5.8, "gap_slope_with_log_volume_eV": 0.49, "least_direct_gap_slope_with_log_volume_eV": 0.51, "hydrostatic_bulk_modulus_GPa": 84.3}, "structure": {"origin_choice": 2, "cell": {"a": 4.367, "c": 13.661}, "sites": [["Ba", "2c", 0.25, 0.25, 0.1017], ["Ba", "2c", 0.25, 0.25, 0.38], ["Y", "2c", 0.25, 0.25, 0.7595], ["O", "2c", 0.25, 0.25, 0.919], ["O", "4f", 0.75, 0.25, 0.2642], ["F", "2c", 0.25, 0.25, 0.5746]], "relaxed_in": "r²SCAN", "starting_structure": "a calculated one, made by putting other elements into a structure from the Materials Project or the Crystallography Open Database and relaxing it with the learned potential PET-OMat"}, "ground_state": {"method": "r²SCAN", "program": "dft", "energy_above_hull_meV_per_atom": 7, "band_gap_eV": 3.88, "magnetic_order": "none"}, "notes_on_the_results": {"notes": ["With 2% less and more volume (steps of 0.02 in ln V), and the shape and atoms relaxed, the pressure changes by +1.76 and −1.61 GPa, which is a bulk modulus of 84.3 GPa. Each 1% of volume changes a by 0.35% and c by 0.31%.", "The r²SCAN gap changes by −11 meV when squeezed and by +8 meV when stretched, so dE/d ln V is 0.49 eV and dE/dP is −5.8 meV per GPa.", "The least direct gap changes by −12 meV when squeezed and by +9 meV when stretched, so its dE/d ln V is 0.51 eV and its dE/dP is −6.0 meV per GPa.", "A slope of under 1 eV in the volume is within the method's error, so even its sign is unsure."]}, "run_times": {"this_property": ["r²SCAN relaxation in a fixed cell, 5 runs (14 atoms, 144 k-points): from 9 s (1 step) to 15 s (6 steps) on 16 vCPUs (AMD EPYC), summing to 56 s.", "r²SCAN single point with band energies, 3 runs (14 atoms, 32 k-points, bands at 30 k-points): 11 to 15 s each on 4 vCPUs (AMD EPYC), summing to 39 s.", "Together these used 18 vCPU-minutes."]}}